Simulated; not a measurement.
{"formula": "LuPtGa", "space_group": "Pnma", "property": "plasma frequency and Fermi velocity", "method": {"name": "r²SCAN", "program": "The DFT code and BoltzTraP2 26.3.1", "known_error": "In our tests on 28 metals, its plasma frequencies missed the measured ones by 13% in the median and were mostly too high, most of all in the magnets Fe and FeSn, at 1.7 and 2.6 times the measured."}, "notes": ["BoltzTraP2 interpolated the bands from 1078 irreducible k-points. The sums over the Fermi surface are at 300 K, without spin–orbit coupling. The plasma frequency is Drude's, unscreened. All electrons are taken to have one mean free path λ, which isn't calculated. Correlations that make electrons heavier are left out."], "caution": "The crystal's structure or ground state is in some doubt; see the notes after the results.", "structure": {"cell": {"a": 6.717, "b": 4.372, "c": 7.577}, "sites": [["Lu", "4c", 0.0124, 0.25, 0.2006], ["Pt", "4c", 0.2745, 0.25, 0.9032], ["Ga", "4c", 0.176, 0.25, 0.5761]], "relaxed_in": "r²SCAN", "starting_structure": "a calculated one from the Materials Project"}, "values": {"plasma_frequency_eV": 4.51, "rms_fermi_velocity_1e5_m_per_s": 5.7, "resistivity_times_mean_free_path_1e-16_ohm_m2": 14.5, "lowest_plasma_frequency_eV": 3.72, "highest_plasma_frequency_eV": 5.07, "resistivity_times_mean_free_path_along_best_axis_1e-16_ohm_m2": 11.2, "resistivity_times_mean_free_path_along_worst_axis_1e-16_ohm_m2": 22.9}, "ground_state": {"method": "r²SCAN", "program": "dft", "energy_above_hull_meV_per_atom": 0, "magnetic_order": "none"}, "notes_on_the_results": {"notes": ["The plasma frequency is 5.07 eV along a, 4.64 along b and 3.72 along c, with a root mean square of 4.51. On their own k-mesh, these sums have 0.45 states per eV and atom at the Fermi level.", "The resistivity times λ is 11.2 × 10⁻¹⁶ Ω m² along a, 13.5 along b and 22.9 along c, with a harmonic mean of 14.5.", "The remaining notes are on the crystal's structure and ground state.", "Learned potentials relaxed some other structures of this formula and put them higher, and DFT didn't calculate them, so one may still be lower."]}, "run_times": {"this_property": ["r²SCAN single point with band energies, 8 runs (12 atoms, 210 k-points): from 12 s (bands at 69 k-points) to 28 s (bands at 539 k-points) on 16 vCPUs (AMD EPYC), summing to 3.0 min.", "BoltzTraP2, band interpolation and Boltzmann transport, 4 runs (12 atoms, 8 bands): from 3 s (69 irreducible k-points) to 13 s (1,078 irreducible k-points) on 4 vCPUs (AMD EPYC), summing to 27 s.", "Together these used 50 vCPU-minutes."]}}